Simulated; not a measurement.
{"formula": "GaAs", "space_group": "F-43m", "property": "a dopant's or impurity's charge states, levels and formation energy", "of": {"defect": "O on As's site"}, "series": ["Guests on As's site in GaAs (F-43m)", "O on As's site in different crystals"], "results": {"r²SCAN": {"method": {"name": "r²SCAN supercell at one k-point, searched from several starting structures in PBEsol, corrected for its size, and set against HSE06's band edges, with the energies of the states that are stable or nearly so from a larger supercell of 128 atoms at four k-points", "program": "VASP 6.6.1 for the supercells and the alignment of the band edges, and our DFT code for the host's permittivities, gap in HSE06 and competing phases, with our own scripts for the search, the relaxations and the size correction", "known_error": "As it's run here, 16 levels of single donors were 0.12 eV from measured ones on average, or 39% of their mean depth. It gave no value for 4 more, which may be the harder ones. The tests of the method as it's run here weren't blind: the calculation, and our rules for which values count, were refined after results on those cases had been seen, though nothing was fitted to them. With earlier builds and no larger supercell, a blind test missed our pass mark on 20 donors, whose depths were 0.15 eV from measured ones on average (75% of the mean depth). Formation energies were checked only for 8 interstitial 3d metals in Si, and were 0.43 eV (16%) from measured ones on average, and mostly too low.", "formation_energies": "They are VASP's, all raised by 0.07 eV, which is our DFT code's difference from it on single points at a charge of +1, each with its own elements. That is because VASP's PAW files here are lighter."}, "values": {"host_band_gap_in_HSE06_eV": 1.36, "stable_charges": [1, -1], "further_charges_may_be_stable": true, "transition_levels": [{"charges": "+1/-1", "above_valence_band_eV": 0.87, "below_conduction_band_eV": 0.48}], "formation_energy_with_fermi_level_at_valence_band_top_eV": {"+1": 1.7, "0": 2.59, "-1": 3.45, "-2": 5.11, "-3": 6.79}, "formation_energy_with_fermi_level_in_mid_gap_eV": 2.38, "growth_for_these_energies": {"favours_the_defect": "most", "chemical_potentials_from_elements_at_0_K_eV": {"O": -3.54, "As": -0.9}, "in_equilibrium_with": ["solid GaO from our own calculations"]}}, "bader_charges": {"method": "Bader's partition of r²SCAN's density in our DFT code, on VASP's structures and spins, in units of e. They are usually much smaller than formal charges.", "by_the_cell's_charge": {"+1": {"guest": -1.27, "atom_that_it_replaces": -0.77, "nearest_neighbours": [{"element": "Ga", "count": 3, "mean_charge": 1.02, "in_the_perfect_crystal": 0.77}]}, "−1": {"guest": -1.3, "atom_that_it_replaces": -0.77, "nearest_neighbours": [{"element": "Ga", "count": 3, "mean_charge": 0.94, "in_the_perfect_crystal": 0.77}]}}}, "second_code": {"method": "Our DFT code repeated the stable states in r²SCAN as single points on VASP's structures and spins, with its own PAW files and its own energies of the elements. It then searched each for a lower electronic state, with the spin free and the atoms held. The structures, the band edges, any change in a larger supercell and any hydrogen-like estimate are taken from the first calculation, so those aren't checked.", "levels_above_valence_band": {"(+1/−1)": {"VASP_eV": 0.87, "dft_eV": 0.88, "difference_as_percent_of_the_gap": 0.1}}, "formation_energy_from_the_elements_in_mid_gap": {"VASP_eV": -0.33, "dft_eV": -0.25, "difference_as_percent": 22.6}, "search_by_charge": {"+1": "It found no state more than 0.05 eV lower.", "−1": "It found no state more than 0.05 eV lower."}}, "g0w0": {"method": "Our DFT code ran G₀W₀ from r²SCAN, without spin–orbit coupling, on the host's own cell, with a k-mesh of 4×4×4, and on the defect's closed shells, with the supercell's 54 sites and one k-point. A closed shell's quasiparticle gives the level with the atoms held, and our own code corrects that for the cell's size, taking its charge as a point. VASP's energy of the relaxation that follows is added where an electron leaves, and subtracted where one arrives. A level that takes several electrons at once is the mean of its steps. These levels weren't converged in the cell's size or checked against measurements, and a d or f level can depend strongly on the functional from which G₀W₀ starts.", "host's_gap_eV": 1.41, "levels": {"(+1/−1)": {"r²SCAN's_level_as_percent_of_HSE06's_gap": 64, "no_value_in_G₀W₀": "Some of the charge went to a band."}}}}, "HSE06": {"method": {"name": "HSE06 supercell at one k-point, with the atoms relaxed from where r²SCAN left them after a search in PBEsol, and also from where the other hybrid did, and corrected for its size, with r²SCAN's changes of energy in a larger supercell of 128 atoms at four k-points", "program": "Our DFT code, after the semilocal runs in VASP 6.6.1, with our own scripts for the search, the relaxations and the size correction", "known_error": "As it's run here, 19 levels of single donors were 0.10 eV from measured ones on average, or 32% of their mean depth. It gave no value for 1 more, which may be the harder ones. The tests of the method as it's run here weren't blind: the calculation, and our rules for which values count, were refined after results on those cases had been seen, though nothing was fitted to them. With an earlier build of VASP, no larger supercell and the atoms held, a blind test missed our pass mark on 20 donors, whose depths were 0.13 eV from measured ones on average (59% of the mean depth)."}, "values": {"host_band_gap_eV": 1.36, "stable_charges": [1, -1], "further_charges_may_be_stable": true, "transition_levels": [{"charges": "+1/-1", "above_valence_band_eV": 0.94, "below_conduction_band_eV": 0.42}]}}, "DD-RSH-CAM": {"method": {"name": "DD-RSH-CAM supercell at one k-point, with the atoms relaxed from where r²SCAN left them after a search in PBEsol, and also from where the other hybrid did, and corrected for its size, with r²SCAN's changes of energy in a larger supercell of 128 atoms at four k-points", "program": "Our DFT code, after the semilocal runs in VASP 6.6.1, with our own scripts for the search, the relaxations and the size correction", "known_error": "As it's run here, 20 levels of single donors were 0.15 eV from measured ones on average, or 50% of their mean depth, and mostly too deep. The tests of the method as it's run here weren't blind: the calculation, and our rules for which values count, were refined after results on those cases had been seen, though nothing was fitted to them. With an earlier build of VASP, no larger supercell and the atoms held, a blind test missed our pass mark on 17 donors, whose depths were 0.19 eV from measured ones on average (79% of the mean depth)."}, "values": {"host_band_gap_eV": 1.57, "stable_charges": [1, -1], "further_charges_may_be_stable": true, "transition_levels": [{"charges": "+1/-1", "above_valence_band_eV": 0.93, "below_conduction_band_eV": 0.64}]}}}, "formation_energy_from_the_elements_in_mid_gap": {"about": "The guest comes from its element at 0 K, and any atom that it replaces returns to its own, so no compound limits their chemical potentials. The Fermi level is in the middle of HSE06's gap, and each method has its own lowest charge there. The elements have r²SCAN's structures and magnetic orders in each method, but for weak moments and moves worth under 0.05 eV, and any change that r²SCAN found in a larger supercell is added in each. Unless it's noted otherwise, the r²SCAN and rev-vdW-DF2 values are VASP's, shifted by our DFT code's difference from it on single points in r²SCAN. The HSE06 value comes from the same code and supercells as its levels, with no dispersion forces. The rev-vdW-DF2 value comes from single points in VASP on r²SCAN's structures and spins, at each charge within 0.5 eV of the lowest in r²SCAN. HSE06's and rev-vdW-DF2's formation energies haven't been checked against measurements.", "r²SCAN": {"program": "VASP, shifted towards our DFT code", "charge": 1, "energy_eV": -0.25}, "HSE06": {"program": "our DFT code", "charge": 1, "energy_eV": -0.15, "by_charge_with_fermi_level_at_valence_band_top_eV": {"+1": -0.83, "−1": 1.05}}, "rev-vdW-DF2": {"program": "VASP, shifted towards our DFT code", "charge": 1, "energy_eV": -0.64}, "agreement": {"on_the_sign": "they agree", "spread_eV": 0.49, "spread_as_percent_of_the_mean_size": 141}}, "explaining_quantities": {"about": "These are for the first supercell, and the charges that came out stable, except those whose energy is only an estimate. Each functional relaxes from the last one's structure, and stops once it's predicted to gain under 8 meV more (16 in r²SCAN, after its first step), so distances may be a few hundredths of an Å off its own minimum, or still the last one's. One k-point can split bonds that should be equal, by as much as 6% for a soft centre in a narrow gap, and so a splitting of that size doesn't show a real distortion. A guest's move off its site may be false too. Orbitals are Kohn–Sham ones at the supercell's one k-point, which misses the band edges, and count from that functional's own valence-band top with no correction for the cell's charge, so they aren't transition levels. The nearest atoms needn't all be bonded.", "host_band_edges_on_r²SCAN's_structure_with_the_mean_potentials_aligned": {"r²SCAN": {"valence_band_top_eV": 0.0, "conduction_band_bottom_eV": 0.93}, "HSE06": {"valence_band_top_eV": -0.17, "conduction_band_bottom_eV": 1.19}}, "host_static_permittivity_in_r²SCAN_principal_values": [13.6, 13.6, 13.6], "r²SCAN": {"moments_and_shares": "within VASP's atomic spheres", "nearest_atoms_of_the_replaced_atom_Å": {"Ga": [2.45, 2.45, 2.45, 2.45]}, "by_charge": {"+1": {"nearest_atoms_Å": {"Ga": [2.03, 2.04, 2.05, 3.43]}, "guest_off_its_site_Å": 0.47, "largest_move_of_a_host_atom_Å": 0.5, "the_cell's_moment_μB": 0, "highest_filled_orbital": {"eV": -0.2, "percent_on_the_guest": 1}, "lowest_empty_orbital": {"percent_on_the_guest": 9}}, "-1": {"nearest_atoms_Å": {"Ga": [1.97, 1.97, 2.06, 3.01]}, "guest_off_its_site_Å": 0.81, "largest_move_of_a_host_atom_Å": 0.93, "the_cell's_moment_μB": 0, "highest_filled_orbital": {"eV": -0.12, "percent_on_the_guest": 11}, "lowest_empty_orbital": {"eV": 1.08, "percent_on_the_guest": 6}}}}, "HSE06": {"moments_and_shares": "Hirshfeld's and Voronoi's, in our DFT code", "nearest_atoms_of_the_replaced_atom_Å": {"Ga": [2.45, 2.45, 2.45, 2.45]}, "by_charge": {"+1": {"nearest_atoms_Å": {"Ga": [2.03, 2.03, 2.04, 3.46]}, "guest_off_its_site_Å": 0.47, "largest_move_of_a_host_atom_Å": 0.54, "the_cell's_moment_μB": 0, "highest_filled_orbital": {"eV": -0.27, "percent_on_the_guest": 1}, "lowest_empty_orbital": {"eV": 1.42, "percent_on_the_guest": 10}}, "-1": {"nearest_atoms_Å": {"Ga": [1.93, 1.93, 2.06, 3.12]}, "guest_off_its_site_Å": 0.77, "largest_move_of_a_host_atom_Å": 1.19, "the_cell's_moment_μB": 0, "highest_filled_orbital": {"eV": -0.21, "percent_on_the_guest": 1}, "lowest_empty_orbital": {"eV": 1.51, "percent_on_the_guest": 6}}}}, "DD-RSH-CAM": {"moments_and_shares": "Hirshfeld's and Voronoi's, in our DFT code", "nearest_atoms_of_the_replaced_atom_Å": {"Ga": [2.45, 2.45, 2.45, 2.45]}, "by_charge": {"+1": {"nearest_atoms_Å": {"Ga": [2.0, 2.0, 2.01, 3.45]}, "guest_off_its_site_Å": 0.48, "largest_move_of_a_host_atom_Å": 0.52, "the_cell's_moment_μB": 0, "highest_filled_orbital": {"eV": -0.25, "percent_on_the_guest": 0}, "lowest_empty_orbital": {"eV": 1.41, "percent_on_the_guest": 10}}, "-1": {"nearest_atoms_Å": {"Ga": [1.94, 1.94, 2.04, 3.02]}, "guest_off_its_site_Å": 0.79, "the_cell's_moment_μB": 0, "highest_filled_orbital": {"eV": -0.16, "percent_on_the_guest": 6}, "lowest_empty_orbital": {"eV": 1.54, "percent_on_the_guest": 6}}}}}, "structure": {"host": {"relaxed_in": "r²SCAN", "relaxed_by": "our DFT code", "cell": {"a": 5.668}, "sites": [["Ga", "4a", 0, 0, 0], ["As", "4c", 0.25, 0.25, 0.25]], "starting_structure": "a measured one from the Crystallography Open Database"}, "defect_in_r²SCAN": {"supercell_vectors_Å": [[-8.502, 0.0, 8.502], [0.0, 8.502, 8.502], [-8.502, 8.502, 0.0]], "the_16_nearest_atoms_from_the_guest_by_charge_Å": {"+1": [["Ga", -1.42, -1.03, -1.03], ["Ga", 1.03, -1.03, 1.42], ["Ga", 1.04, 1.43, -1.03], ["Ga", -1.97, 2.0, 1.97], ["As", 2.55, -2.54, 0.2], ["As", -0.2, -2.54, -2.55], ["As", 2.55, 0.23, -2.55], ["As", -3.02, -2.49, 0.28], ["As", -0.27, -2.49, 3.02], ["As", -3.02, 0.27, -2.5], ["As", 2.5, 0.28, 3.02], ["As", -0.26, 3.04, -2.5], ["As", 2.5, 3.04, 0.27], ["Ga", 1.17, -4.02, -1.17], ["Ga", 1.18, -1.16, -4.03], ["Ga", 4.03, -1.16, -1.18]], "-1": [["Ga", -1.48, 0.81, 1.01], ["Ga", 1.01, 0.82, -1.48], ["Ga", 0.45, -1.96, 0.46], ["Ga", -1.4, -2.26, -1.4], ["As", -0.24, 2.19, 2.57], ["As", 2.57, 2.19, -0.24], ["As", 2.4, -0.8, 2.4], ["As", -3.11, 2.17, -0.31], ["As", -0.31, 2.17, -3.11], ["As", 2.44, -0.63, -3.06], ["As", -3.06, -0.63, 2.44], ["Ga", 1.15, 3.63, 1.15], ["Ga", 1.17, 0.68, 3.91], ["Ga", 3.91, 0.68, 1.17], ["As", 2.42, -3.45, -0.37], ["As", -0.37, -3.45, 2.42]]}}}, "notes": {"on all the methods": ["Charges from +1 to −3 were calculated, in a supercell of 54 atoms whose images lie 12.0 Å apart. There, at one mean-value k-point, away from Γ, VASP relaxed 78 defect structures with PBEsol, and then, with r²SCAN, the best at each charge that the defect held. A relaxation stops, often at its first step in the second functional, once it is predicted to gain under 4 meV more in the first or 8 meV in the second (16 after its first step), and that gain is counted. One that runs out of steps may have up to 50 meV left. The size correction (after Kumagai and Oba) uses a static permittivity of 13.6. Of the structures in PBEsol, 44 began from random distortions, at charges of +1, 0, −1, −2 and −3. Where PBEsol left other forms near the best there, the lowest few were relaxed in r²SCAN too. Last, seven in PBEsol began from the best structure of a nearby charge. That stage, with its finds carried to nearby charges, lowered the first supercell's own state by 0.08 eV at 0. Since the first supercell's size can decide between close structures, one more of them, at a charge of −1, was relaxed in r²SCAN in a larger one too. For the charge −1 such a structure lies 0.31 eV (23% of HSE06's gap) below the earlier choice there, and 0.02 eV above it in the first supercell. It takes that one's place in both cells. A structure that was replaced didn't go on to the hybrids, in which it could be the lower.", "Only the nearest neighbours are listed, so longer bonds may be left out.", "Every value leaves out spin–orbit coupling, which in r²SCAN narrows the host's gap by 0.11 eV (11%).", "The host was relaxed with its symmetry kept. On a coarser k-mesh that both codes took, VASP's gap with the supercell's PAW files differs from our DFT code's in HSE06 by −0.016 eV (−1.2%), and in DD-RSH-CAM by −0.075 eV (−4.7%). The conduction-band bottom is set by our DFT code's gap, so depths below it from VASP's cells would change by as much against VASP's own.", "DD-RSH-CAM's share of exact exchange comes from the electronic permittivity in r²SCAN, and wasn't made self-consistent. Fitted to the screening in the random-phase approximation on r²SCAN's bands, its inverse range is 1.20 Å⁻¹.", "The search can still miss a lower structure. In 91 settled defects of a random sample, twelve further random starting structures at each charge that they held lowered the least energy at some Fermi level by over 0.1 eV in 11, in r²SCAN's first supercell. The median of those falls was 0.4 eV (17% of the gap), and the largest 1.9 eV. Counting unstable charges too, 27 of 424 states fell by over 0.1 eV. This record's values include no such further random structures.", "At a charge of 0, the stage with random starts replaced the search's earlier state, for a gain of under 0.5 eV. That earlier state didn't go on to any larger supercell or hybrid, where it could be the lower. ", "To scale any error here, 0.1 eV is 7.4% of this crystal's gap in HSE06. The tests and other runs of ours that the methods' notes cite mostly used earlier builds of the programs."], "on r²SCAN": ["Aligned by the mean electrostatic potential, HSE06's valence-band top lies 0.17 eV below r²SCAN's, and its conduction-band bottom 0.25 eV above r²SCAN's, whose gap is 0.93 eV with the supercell's settings. Unless it is said below, a deep level stays put while those edges move, so its depth changes by that edge's shift.", "With r²SCAN, VASP also relaxed the states that are stable or nearly so in a larger supercell, of 128 atoms whose images lie 16.0 Å apart, and corrected them likewise. That changed their energies by −0.04 eV at +1, +0.01 eV at 0, +0.02 eV at 0 with the electron trapped, −0.14 eV at −1 and +0.06 eV at −2. In that cell they and the perfect crystal were last relaxed with four k-points in place of one, which by itself changed their energies by up to 0.05 eV, except that a state with a trapped or a widely spread carrier kept one, and takes that change from a state without it. But at −2 the run with four can't be used, as it didn't finish, moved the far atoms too or brought one of the defect's levels into a band. So the energy there is less sure, and takes that change from the nearest charge that has its own. The results include those changes, while the structures and the relaxation that follows a capture are the first cell's. Any other charge takes the change of the nearest one that was repeated without a trapped carrier, or of that one's earlier structure where the larger cell chose another. Counting from the valence-band top, and with the structures that the larger cell chose, the first cell alone gave (+1/0) at 0.83 eV; (0/−1) at 1.01 eV.", "The level (+1/−1) takes more than one electron at once, but there the charge 0 lies 0.01 eV higher, so near that a negative U isn't shown.", "At a charge of +1, it has 3 Ga at 2.04 Å, where As had 4 Ga at 2.45 Å (of which 1 Ga is now 3.43 Å away), and lies 0.5 Å off the site. At a charge of −1, it has 3 Ga at 1.97 to 2.06 Å, where As had 4 Ga at 2.45 Å (of which 1 Ga is now 3.01 Å away), and lies 0.8 Å off the site, and one Ga atom has moved 0.9 Å towards the defect's site.", "At a charge of −1 the defect can capture a hole from the valence-band top, which frees 0.87 eV. Its luminescence isn't settled, since with the atoms held the charge of 0 didn't stay on the defect, so these numbers are only for information. The atoms then move, by 9.3 amu^½ Å in mass-weighted distance, and give 0.90 eV to phonons, which is more than that, so it gives off no light. The two states' parabolas cross 0.00 eV up, which is the classical barrier to capture without light. Any error in HSE06's gap passes into these energies. This capture is at the level (0/−1), 0.87 eV above the valence-band top and 0.49 eV below the conduction-band bottom. That isn't among the levels above, since the state at a charge of 0 misses being stable by 0.01 eV where it comes nearest. In that state, with one unpaired electron, it has 3 Ga at 2.06 Å, where As had 4 Ga at 2.45 Å (of which 1 Ga is now 2.75 Å away), and lies 0.3 Å off the site.", "The chemical potentials rest on energies at 0 K in r²SCAN, by our DFT code, of the elements, the host and any competing phases, each relaxed within its symmetry and searched for lower magnetic states in small cells. Those phases were picked from lists of known and predicted crystals by earlier calculations and learned potentials' estimates, so one may have been missed. Unmeasured cells that seem to be only the host with a little of the guest weren't counted.", "The formation energy depends only on the difference between the two chemical potentials, and other pairs may give the same.", "The potentials depend on a compound of which our lists have no measured structure. If it isn't really so stable, the defect would usually cost less."], "on HSE06": ["Our DFT code then relaxed the perfect cell and seven of the defect's structures in HSE06, on the same lattice. The perfect cell's atoms hardly moved. The valence-band top is the perfect cell's highest level, moved by HSE06's step from its k-point to the true top, and the gap of 1.4 eV is HSE06's by our DFT code.", "At each structure's end our DFT code searched for a lower electronic state, with the net spin free. The atoms were held in that search, so it can miss a state that is lower only once they have moved. For the states that count it found none more than 0.03 eV lower.", "At a charge of −1 the defect was also relaxed from the structure and spin that it has in DD-RSH-CAM, which gave no clearly lower state that it holds tightly.", "With r²SCAN, VASP also relaxed the states that are stable or nearly so in a larger supercell, of 128 atoms whose images lie 16.0 Å apart, and corrected them likewise. That changed their energies by −0.04 eV at +1, +0.01 eV at 0, −0.14 eV at −1 and +0.06 eV at −2. In that cell they and the perfect crystal were last relaxed with four k-points in place of one, which by itself changed their energies by up to 0.05 eV, except that a state with a trapped or a widely spread carrier kept one, and takes that change from a state without it. But at −2 the run with four can't be used, as it didn't finish, moved the far atoms too or brought one of the defect's levels into a band. So the energy there is less sure, and takes that change from the nearest charge that has its own. HSE06 wasn't run in that cell, and its energies at those charges are given the same changes. Any other charge takes the change of the nearest one that was repeated without a trapped carrier, or of that one's earlier structure where the larger cell chose another. Where its own electron is spread and not trapped, that state takes the change of the one without it.", "As the Fermi level rises through the gap, the defect's charge goes from +1 to −1. (+1/−1) lies 0.94 eV above the valence-band top and 0.42 eV below the conduction-band bottom. It takes more than one electron at once, but there the charge 0 lies 0.05 eV higher, so near that a negative U isn't shown.", "Counting from the valence-band top, the study from r²SCAN's energies, in the same gap, has (+1/−1) at 0.87 eV.", "At a charge of +1, it has 3 Ga at 2.03 Å, where As had 4 Ga at 2.45 Å (of which 1 Ga is now 3.46 Å away), and lies 0.5 Å off the site. At a charge of −1, it has 3 Ga at 1.93 to 2.06 Å, where As had 4 Ga at 2.45 Å (of which 1 Ga is now 3.12 Å away), and lies 0.8 Å off the site, and one Ga atom has moved 1.2 Å towards the defect's site.", "The defect's own relaxation in HSE06 gained 0.01 eV at +1, 0.04 eV at 0, 0.05 eV at −1, 0.03 eV at −2 and 0.03 eV at −3.", "The following capture's numbers are only for information, and aren't settled, since one of its two states isn't counted as stable. At a charge of −1 the defect can capture a hole from the valence-band top, which frees 0.89 eV. Its luminescence isn't settled, since with the atoms held the charge of 0 didn't stay on the defect, so these numbers are only for information. Any error in HSE06's gap passes into these energies. So this capture's relaxation may include a step from one well to another, which one pair of parabolas doesn't describe, and no phonon energy, Huang–Rhys factor, barrier or width is given. This capture is at the level (0/−1), 0.89 eV above the valence-band top and 0.47 eV below the conduction-band bottom. That isn't among the levels above, since the state at a charge of 0 misses being stable by 0.05 eV where it comes nearest. In that state, with one unpaired electron and 30% of the atoms' spin on one Ga, it has 3 Ga at 1.99 to 2.04 Å, where As had 4 Ga at 2.45 Å (of which 1 Ga is now 3.01 Å away), and lies 0.5 Å off the site."], "on DD-RSH-CAM": ["Our DFT code then relaxed the perfect cell and seven of the defect's structures in DD-RSH-CAM, on the same lattice. The perfect cell's atoms hardly moved. The valence-band top is the perfect cell's highest level, moved by DD-RSH-CAM's step from its k-point to the true top, and the gap of 1.6 eV is DD-RSH-CAM's by our DFT code.", "At each structure's end our DFT code searched for a lower electronic state, with the net spin free. The atoms were held in that search, so it can miss a state that is lower only once they have moved. For the states that count it found none more than 0.03 eV lower.", "At a charge of −1 the defect was also relaxed from the structure and spin that it has in HSE06, which gave no clearly lower state that it holds tightly.", "With r²SCAN, VASP also relaxed the states that are stable or nearly so in a larger supercell, of 128 atoms whose images lie 16.0 Å apart, and corrected them likewise. That changed their energies by −0.04 eV at +1, +0.01 eV at 0, −0.14 eV at −1 and +0.06 eV at −2. In that cell they and the perfect crystal were last relaxed with four k-points in place of one, which by itself changed their energies by up to 0.05 eV, except that a state with a trapped or a widely spread carrier kept one, and takes that change from a state without it. But at −2 the run with four can't be used, as it didn't finish, moved the far atoms too or brought one of the defect's levels into a band. So the energy there is less sure, and takes that change from the nearest charge that has its own. DD-RSH-CAM wasn't run in that cell, and its energies at those charges are given the same changes. Any other charge takes the change of the nearest one that was repeated without a trapped carrier, or of that one's earlier structure where the larger cell chose another. Where its own electron is spread and not trapped, that state takes the change of the one without it.", "As the Fermi level rises through the gap, the defect's charge goes from +1 to −1. (+1/−1) lies 0.93 eV above the valence-band top and 0.64 eV below the conduction-band bottom. It takes more than one electron at once, but there the charge 0 lies 0.03 eV higher, so near that a negative U isn't shown.", "Counting from the valence-band top, the study from r²SCAN's energies, in HSE06's gap of 1.4 eV, has (+1/−1) at 0.87 eV. That puts (+1/−1) 0.48 eV below HSE06's conduction-band bottom.", "At a charge of +1, it has 3 Ga at 2.01 Å, where As had 4 Ga at 2.45 Å (of which 1 Ga is now 3.45 Å away), and lies 0.5 Å off the site. At a charge of −1, it has 3 Ga at 1.94 to 2.04 Å, where As had 4 Ga at 2.45 Å (of which 1 Ga is now 3.02 Å away), and lies 0.8 Å off the site, and one Ga atom has moved 1.0 Å towards the defect's site.", "The defect's own relaxation in DD-RSH-CAM gained 0.03 eV at +1, 0.08 eV at 0, 0.06 eV at −1, 0.06 eV at −2 and 0.06 eV at −3.", "The following capture's numbers are only for information, and aren't settled, since one of its two states isn't counted as stable. At a charge of −1 the defect can capture a hole from the valence-band top, which frees 0.90 eV. The atoms then move, by 10.2 amu^½ Å in mass-weighted distance, and give 0.98 eV to phonons, which is more than that, so it gives off no light. The two states' parabolas cross 0.00 eV up, which is the classical barrier to capture without light. Any error in DD-RSH-CAM's gap passes into these energies. This capture is at the level (0/−1), 0.90 eV above the valence-band top and 0.68 eV below the conduction-band bottom. That isn't among the levels above, since the state at a charge of 0 misses being stable by 0.03 eV where it comes nearest. In that state, with one unpaired electron, it has 3 Ga at 1.97 to 2.00 Å, where As had 4 Ga at 2.45 Å (of which 1 Ga is now 2.97 Å away), and lies 0.5 Å off the site."]}, "run_times": ["HSE06 single point, with a search for lower states, in our DFT code (54 atoms): 15 s on one H200.", "HSE06 relaxation, with a search for lower states, in our DFT code, 6 runs (54 atoms): 11 to 34 s each on one H200.", "HSE06 band edges of the host in our DFT code (2 atoms): 8 s on 16 vCPUs (AMD EPYC).", "HSE06 relaxation, with a search for lower states, in our DFT code, 2 runs (54 atoms): 963 to 999 s each on 8 vCPUs (Intel Xeon).", "DD-RSH-CAM single point, with a search for lower states, in our DFT code (54 atoms): 25 s on one H200.", "DD-RSH-CAM relaxation, with a search for lower states, in our DFT code, 6 runs (54 atoms): 12 to 36 s each on one H200.", "DD-RSH-CAM band edges of the host in our DFT code (2 atoms): 12 s on 16 vCPUs (AMD EPYC).", "DD-RSH-CAM relaxation, with a search for lower states, in our DFT code, 3 runs (54 atoms): 844 to 1,743 s each on 8 vCPUs (AMD EPYC, Intel Xeon).", "HSE06 single point, with a search for lower states, in our DFT code (54 atoms): 1,197 s on 8 vCPUs (Intel Xeon).", "DD-RSH-CAM single point, with a search for lower states, in our DFT code (54 atoms): 1,159 s on 8 vCPUs (AMD EPYC).", "HSE06 single point of a reference in our DFT code, 2 runs (2 atoms): 10 to 57 s each on 8 vCPUs (AMD EPYC).", "r²SCAN single point, with a search for lower states, in our DFT code, 3 runs (54 atoms): 50 to 97 s each on 8 vCPUs (AMD EPYC, Intel Xeon).", "r²SCAN single point of a reference in our DFT code, 2 runs (2 atoms): 6 to 9 s each on 8 vCPUs (AMD EPYC).", "G₀W₀ of the host in our DFT code (2 atoms): 25 s on 16 vCPUs (Intel Xeon).", "G₀W₀ of a doped supercell in our DFT code, 2 runs (54 atoms): 101 to 152 s each on 16 vCPUs (Intel Xeon)."]}